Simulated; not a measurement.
{"material": "A free film of polar orthorhombic (Pca2₁) ZrO2 with (011) faces, 8 layers of cations thick, in a 1×2 cell, at its crystal's own lattice, with 1 × (F⁻ added on the polarisation's positive face and O replaced by F on its negative one) in the cell", "series": ["A free film of polar orthorhombic (Pca2₁) ZrO2 with (011) faces, 8 layers of cations thick, in a 1×2 cell, at its crystal's own lattice. What changes is what cancels the polarisation's bound charge.", "A free film of a compound in the phase polar orthorhombic (Pca2₁) with (011) faces, 8 layers of cations thick, in a 1×2 cell, at its crystal's own lattice, with 1 × (F⁻ added on the polarisation's positive face and O replaced by F on its negative one) in the cell. What changes is the compound.", "A free film of polar orthorhombic (Pca2₁) ZrO2 with (011) faces, 8 layers of cations thick, in a 1×2 cell, at its crystal's own lattice, with n × (F⁻ added on the polarisation's positive face and O replaced by F on its negative one) in the cell. What changes is the number n."], "method": "Plane-wave PAW DFT in VASP 6.6.1, with static nuclei and a 600 eV cutoff, on a neutral periodic film of Zr32O63F2 with 14 Å of vacuum and a dipole correction. It was cut from the crystal's r²SCAN+rVV10 structure (indexed on a cell of 5.273, 5.062 and 5.085 Å at 90.0°, 90.0° and 90.0°), with a face of 5.273 × 14.350 Å at 90.0°. Energies are on a 2×1 k-mesh that is shifted off Γ. Levels are on a 2×1 one with Γ, which can miss a band's edge, and so are HSE06's energies, as differences from r²SCAN+rVV10's. One-shot HSE06 is HSE06's energy and levels on r²SCAN+rVV10's orbitals, without self-consistency. There is no vibrational energy, substrate or electrode. The learned potential PET-MAD, with an electrostatic term of ours, relaxed 783 arrangements of a face on 1 cut of the crystal, with the inside held, and then 48 whole films. It also relaxed 2 starts made from the forms that like films take at another thickness or strain, in a smaller cell or in a like compound. This film comes from such a start. With steps from PET-MAD, r²SCAN+rVV10 relaxed 6 structures, and this is the lowest that keeps the phase. The others ended -0.03, +0.31, +0.39, +0.41 and +0.45 eV from it. No larger cell was searched, and no other phase unless this film or a like one fell into it. Its cations were cut only as they can be in the face's smallest cell. Every atom was free, with no symmetry. The other functionals' values are single points on that structure and on its crystal's. By our own marks, a film keeps its phase if at most a twentieth of its middle layers' bonds break, as few are new, and as vectors they lie within 0.35 Å of the crystal's on average. A bond that moves by over 1.2 Å counts as broken.", "known_errors": ["We have no measured energy for this sort of ending.", "The crystals' ionisation energies in HSE06, one-shot or self-consistent, against 9 from photoemission on oxides and GaN: 7% off on average (our mark is 10%), and 3 are too large in size; the changes between them are 71% off (mark 50%), and 24 of 27 go the right way. This missed our marks.", "A search with twice the effort, from another seed, found a lower form, by over 0.02 J/m², in 3 of 34 films with an ending or moved ions that keep their phase. The largest gain was 0.09 J/m², or 8% of their mean surface energy.", "The records give the forms so found, but a film with no such start may have missed as much.", "In PBEsol, Quantum ESPRESSO's energies for each area differ from VASP's by 1.1% on average, in 82 of our bare films.", "On average over the 319 of our bare ZrO2 films that had both, one-shot HSE06 differs from self-consistent HSE06 by 0.2% in the energy for each area, +0.05 eV (+0.6%) in the ionisation energy and +0.12 eV (+2.4%) in the gap."], "doubts": ["Some of these results are doubtful; see the notes after them."], "thickness_at_the_crystal's_density_nm": 1.43, "r²SCAN+rVV10_phase": "Of the 162 bonds that its middle has as cut, it has broken 5, and it has made 4 new. As vectors they lie 0.32 Å from the crystal's. The coordination there is 6.3. So it keeps its phase. It is only metastable, as another film that was found lies 0.03 eV a cell (1 meV per cation) lower in r²SCAN+rVV10, at the same lattice. Of the 162 bonds that that one's middle has as cut, it has broken 18, and it has made 17 new. As vectors they lie 0.62 Å from the crystal's. The coordination there is 6.2. So it has left its phase, as it was cut. Of the compound's crystals that we calculated, each turned and strained to fit, the nearest to its middle is tetragonal (P4₂/nmc), with the atoms a root-mean-square 0.23 Å off, and the next is cubic P-43m (the rhombohedral R3m phase before any strain), at 0.31 Å. That is no close fit.", "energies": {"about": "The film's energy over that of its crystal and the gases, for the area of its two faces, so it's their mean. The cell takes up 2 HF and gives off 1 H2O, as free molecules at 0 K.", "excess_energy_J_per_m2": {"r²SCAN+rVV10": 1.454, "r²SCAN": 1.205, "PBEsol": 1.127, "LDA": 1.349, "one-shot HSE06": 1.093, "spread_as_percent_of_the_main_value": 25}, "the_compound's_usual_phase": "monoclinic (P2₁/c)", "the_film's_energy_over_that_phase's_crystal_and_the_gases_meV_per_cation": {"r²SCAN+rVV10": 464.0, "r²SCAN": 405.8, "PBEsol": 385.0, "LDA": 438.4, "one-shot HSE06": 385.0}, "its_own_crystal's_part_of_that_meV_per_cation": {"r²SCAN+rVV10": 34.8, "r²SCAN": 50.0, "PBEsol": 52.3, "LDA": 40.1, "one-shot HSE06": 62.4}, "energy_of_the_change_from_the_bare_film_eV": {"for": "each pair of charges", "r²SCAN+rVV10": -4.562, "r²SCAN": -4.579, "PBEsol": -4.214, "LDA": -4.275, "one-shot HSE06": -4.48, "methods_agree_on_the_sign": "yes"}}, "r²SCAN+rVV10_stress": {"about": "The film's stress beyond its crystal's, as the mean of its two faces. It's positive where a face would shrink, and x is along the cell's first axis.", "excess_stress_N_per_m": {"xx": -0.48, "yy": 3.23, "xy": -1.02}}, "r²SCAN+rVV10_polarisation": {"the_crystal's_bound_charge_by_formal_charges": "1.82 e on each face of the cell (39 μC/cm²), positive on the bottom", "opposite_charge_of_the_moved_ions_e": 1, "cations'_mean_shift_against_the_anions_along_x_y_and_the_normal_A": {"in_the_crystal": [0.0, 0.205, -0.204], "in_the_film's_middle": [0.009, 0.122, -0.11]}, "about_that_shift": "The film's is the crystal's, plus the mean change in each middle cation's offset from the centre of the 8 anions that are its nearest in the unstrained crystal.", "that_shift_in_the_middle_along_the_crystal's_as_percent_of_it": 57}, "levels_eV": {"the_top's_vacuum_over_the_bottom's": {"r²SCAN+rVV10": 0.1, "r²SCAN": 0.1, "PBEsol": 0.09, "LDA": 0.09}, "about_the_edges": "Against the vacuum beside each face. The film's own edges are its last filled and first empty levels, wherever in the film they lie. The crystal's edges are those of the bulk, placed by the mean potential at the middle layers' cations, so they leave out surface states and confinement.", "the_film's_own_edges": {"r²SCAN+rVV10": {"top": {"ionisation_energy": 7.14, "electron_affinity": 3.16}, "bottom": {"ionisation_energy": 7.05, "electron_affinity": 3.07}, "gap": 3.98}, "one-shot HSE06": {"top": {"ionisation_energy": 7.9, "electron_affinity": 2.7}, "bottom": {"ionisation_energy": 7.81, "electron_affinity": 2.61}, "gap": 5.19}}, "the_crystal's_edges": {"r²SCAN+rVV10": {"top": {"ionisation_energy": 7.36, "electron_affinity": 2.98}, "bottom": {"ionisation_energy": 7.27, "electron_affinity": 2.88}, "gap": 4.38}, "one-shot HSE06": {"top": {"ionisation_energy": 8.11, "electron_affinity": 2.5}, "bottom": {"ionisation_energy": 8.01, "electron_affinity": 2.41}, "gap": 5.61}}, "change_in_the_crystal's_ionisation_energy_from_the_bare_film_as_the_faces'_mean": {"r²SCAN+rVV10": 1.12, "one-shot HSE06": 1.12, "methods_agree_on_the_sign": "yes"}}, "r²SCAN+rVV10_structure": {"about": "Coordinations are Hoppe's effective ones, with their weighted bond lengths. An anion's charge is Bader's, with its hydrogens'. A face's anions are those down to 1.2 Å under its outer layer of cations.", "space_group_within_0.05_A": "P1", "its_cut_leaves_two_like_faces": false, "the_crystal": {"coordination": 6.8, "bond_A": 2.148, "bader_charge_e": 2.68, "anions": ["8 O on 3 cations at 2.12 Å, -1.33 e", "8 O on 4 cations at 2.19 Å, -1.35 e"]}, "layers_of_cations_from_the_top": {"coordination": [5.2, 6.3, 6.3, 6.3, 6.5, 6.2, 6.5, 5.7], "bond_A": [2.072, 2.139, 2.137, 2.129, 2.138, 2.125, 2.149, 2.105], "bader_charge_e": [2.63, 2.67, 2.67, 2.68, 2.68, 2.67, 2.66, 2.64]}, "spacings_between_them_A": [1.55, 1.967, 1.727, 1.924, 1.637, 2.152, 1.299], "their_changes_from_the_crystal's_percent": [-13.6, 9.7, -3.7, 7.3, -8.7, 20.0, -27.6], "each_face's_anions_and_any_foreign_ones_inside": {"top": ["1 F on 1 cation at 1.92 Å, -0.71 e", "2 O on 2 cations at 2.01 Å, -1.28 e", "6 O on 3 cations at 2.12 Å, -1.31 e"], "bottom": ["1 F on 1 cation at 1.92 Å, -0.70 e", "1 O on 2 cations at 2.00 Å, -1.25 e", "7 O on 3 cations at 2.13 Å, -1.31 e"]}, "cell_A": [[5.273, 0.0, 0.0], [0.0, 14.35, 0.0], [0.0, 0.0, 30.5]], "fractional_positions": {"F": "0.5009 0.1172 0.7701; 0.0224 0.4837 0.2299", "O": "0.4813 0.4924 0.7269; 0.2162 0.9779 0.7111; 0.2273 0.7451 0.7090; 0.6939 0.9759 0.7082; 0.7717 0.2763 0.7080; 0.2784 0.2334 0.7057; 0.7042 0.7337 0.7055; 0.1223 0.6001 0.6668; 0.1572 0.3776 0.6584; 0.6848 0.1198 0.6559; 0.1728 0.1050 0.6519; 0.6475 0.5913 0.6475; 0.1693 0.8673 0.6468; 0.6556 0.3935 0.6460; 0.6810 0.8567 0.6445; 0.3263 0.7291 0.6041; 0.3045 0.2452 0.6032; 0.7944 0.2435 0.5938; 0.7916 0.9969 0.5933; 0.2688 0.4997 0.5916; 0.8358 0.7079 0.5907; 0.3083 0.9976 0.5858; 0.7706 0.4895 0.5788; 0.1250 0.8628 0.5437; 0.1471 0.3671 0.5417; 0.1957 0.1325 0.5347; 0.6253 0.8324 0.5326; 0.6943 0.1206 0.5319; 0.2138 0.6250 0.5301; 0.6456 0.3486 0.5279; 0.7134 0.6133 0.5217; 0.2962 0.9915 0.4829; 0.3566 0.4903 0.4815; 0.7990 0.9715 0.4808; 0.2716 0.7494 0.4727; 0.2991 0.2559 0.4711; 0.7922 0.2420 0.4677; 0.7698 0.7403 0.4666; 0.8584 0.4682 0.4665; 0.1496 0.1182 0.4277; 0.1524 0.6172 0.4218; 0.1933 0.8766 0.4180; 0.6364 0.0854 0.4167; 0.6960 0.8693 0.4112; 0.2433 0.3823 0.4098; 0.6607 0.5962 0.4073; 0.7421 0.3643 0.4023; 0.8645 0.2013 0.3626; 0.3366 0.2381 0.3588; 0.3215 0.7453 0.3558; 0.8369 0.9907 0.3556; 0.8194 0.7428 0.3550; 0.3397 0.9922 0.3526; 0.2943 0.5110 0.3494; 0.7895 0.4912 0.3403; 0.1923 0.3694 0.3007; 0.7091 0.3106 0.2999; 0.2791 0.1175 0.2943; 0.8166 0.8687 0.2940; 0.2926 0.8687 0.2924; 0.8035 0.1055 0.2917; 0.8179 0.6337 0.2903; 0.2963 0.6330 0.2878", "Zr": "0.4355 0.0974 0.7088; 0.4747 0.3582 0.7022; 0.4513 0.6208 0.7014; 0.4443 0.8609 0.6977; 0.9391 0.9887 0.6582; 0.9895 0.2367 0.6571; 0.9636 0.7375 0.6547; 0.9578 0.4890 0.6368; 0.4996 0.1224 0.5931; 0.4480 0.8647 0.5883; 0.4718 0.3676 0.5859; 0.5123 0.6165 0.5815; 0.0068 0.0051 0.5377; 0.9550 0.2467 0.5318; 0.9621 0.7408 0.5279; 0.0211 0.4990 0.5249; 0.4716 0.1228 0.4728; 0.4942 0.8715 0.4688; 0.4771 0.6239 0.4659; 0.5382 0.3706 0.4625; 0.9694 0.9963 0.4218; 0.0434 0.2552 0.4158; 0.0106 0.7539 0.4152; 0.9869 0.4949 0.4025; 0.5603 0.1140 0.3447; 0.5628 0.8713 0.3442; 0.4985 0.3716 0.3440; 0.5574 0.6226 0.3402; 0.0355 0.2334 0.3060; 0.0683 0.9946 0.3033; 0.0671 0.7507 0.3027; 0.0618 0.5147 0.2907"}}, "notes_on_the_results": {"doubts": ["By formal charges, the crystal's polarisation and any moved ions leave over 11 μC/cm² on each face. So its energy and stress include those of the field and the changed polarisation throughout it, and aren't its faces' own.", "The bare film that its change counts from is only metastable, 0.37 J/m² over one that has left the phase, in r²SCAN+rVV10.", "No barrier towards the lower film was calculated, so this one may only rest on a shoulder on the way there."]}, "run_times": ["a crystal's r²SCAN+rVV10 relaxation in VASP, with steps from PET-MAD, 10 runs (12 to 24 atoms): 274 to 1,537 s each on 16 vCPUs (AMD EPYC, Intel Xeon).", "a search of the faces with the learned potential PET-MAD, 5 runs (48 to 97 atoms): 338 to 847 s each on 16 vCPUs (AMD EPYC).", "a film's r²SCAN+rVV10 relaxation in VASP, with steps from PET-MAD, 7 runs (97 atoms): 1,016 to 2,423 s each on 32 vCPUs (AMD EPYC, Intel Xeon).", "relaxations with the learned potential PET-MAD, 3 runs (48 to 97 atoms): 53 to 138 s each on 8 vCPUs (AMD EPYC, Intel Xeon).", "a film's single points in VASP, in r²SCAN+rVV10, r²SCAN, PBEsol and the LDA, with Bader's charges by critic2 (97 atoms): 2,613 s on 32 vCPUs (AMD EPYC).", "a film's one-shot HSE06 single point in VASP, after one in r²SCAN+rVV10 (97 atoms): 1,736 s on 32 vCPUs (AMD EPYC).", "a crystal's single points in VASP, in r²SCAN+rVV10, r²SCAN, PBEsol and the LDA, with Bader's charges by critic2, 3 runs (12 to 24 atoms): 179 to 378 s each on 16 vCPUs (AMD EPYC).", "a crystal's one-shot HSE06 single point in VASP, after one in r²SCAN+rVV10 (24 atoms): 203 s on 16 vCPUs (AMD EPYC).", "a crystal's one-shot HSE06 single point in VASP, after one in r²SCAN+rVV10, 3 runs (12 atoms): 171 to 197 s each on 8 vCPUs (AMD EPYC).", "a film's r²SCAN+rVV10 relaxation in VASP, with steps from PET-MAD, 6 runs (48 atoms): 607 to 2,291 s each on 16 vCPUs (AMD EPYC, Intel Xeon).", "a film's single points in VASP, in r²SCAN+rVV10, r²SCAN, PBEsol and the LDA, with Bader's charges by critic2 (48 atoms): 622 s on 16 vCPUs (Intel Xeon).", "a film's one-shot HSE06 single point in VASP, after one in r²SCAN+rVV10 (48 atoms): 748 s on 16 vCPUs (AMD EPYC).", "a film's HSE06 single point in VASP, after one in r²SCAN+rVV10 (48 atoms): 6,086 s on 32 vCPUs (AMD EPYC).", "a crystal's single points in VASP, in r²SCAN+rVV10, r²SCAN, PBEsol and the LDA, with Bader's charges by critic2 (12 atoms): 174 s on 8 vCPUs (AMD EPYC).", "a crystal's HSE06 single point in VASP, after one in r²SCAN+rVV10 (12 atoms): 850 s on 32 vCPUs (AMD EPYC).", "a crystal's r²SCAN+rVV10 relaxation in VASP, with steps from PET-MAD, 2 runs (12 atoms): 330 to 446 s each on 8 vCPUs (Intel Xeon).", "a molecule's r²SCAN+rVV10 relaxation in VASP, and its single points in the other functionals, 2 runs (2 to 3 atoms): 457 to 496 s each on 16 vCPUs (AMD EPYC)."]}